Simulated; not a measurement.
{"material": "amorphous SiO₂/largely crystalline HfO₂ with an oxide layer of Sc", "family": "dipole layers between amorphous silica and largely crystalline hafnia", "design": {"dopant": "Sc", "codopant": null, "share": 50}, "added_cations_1e14_per_cm2": {"Sc": 7.26}, "method": "Learned potentials made this structure. NEP89 quenched the two films, and PET-MAD relaxed them, and then, with every mass set to 25 u, melted the middle of the stack at 5000 K, held it at 3200 K for 4.5 ps, cooled it to 1400 K in 9 ps and then to 100 K, and relaxed it. r²SCAN at 500 eV (PAW, Γ point, dipole correction) then relaxed it for up to 12 steps, towards 0.12 eV/Å. Atoms tagged 0 stayed where the potentials put them, and those tagged 2 moved as one body. The undoped stacks' and crystalline oxides' values were calculated beforehand in the DFT code, with the same PAW files. A threshold shift is the vacuum step of a blank, which is the same stack with a layer of HfO₂, less this stack's.", "check_against_measurements": "This method missed its check: for six elements, differences between mean shifts were 0.32 V off, where 0.25 was allowed and predicting no change gives 0.44. That supports a large change's direction, and not its size. The other quantities are unchecked. Measured with Sc alone, in other stacks: −0.05 V for a whole film of its oxide, with fixed charge taken out (Adachi et al., ECS Transactions 11(4), 157, 2007).", "limits": "There is no silicon channel, gate metal or fixed charge, and the layer was put at the interface by hand. The potentials have no explicit long-range electrostatics. PET-MAD's energies favour large dipoles more than r²SCAN's do, so it probably exaggerates differences between layers. The slab's free faces can set its gap. The melt's height is fixed by an assumed volume for each oxide, which the added thickness mostly repeats.", "note": "This is one small glass. Its step scatters from glass to glass by 0.6 to 1.2 V, depending on the layer, so only the mean of many is a prediction. A state's shares are as the DFT code divides it among the atoms, and another division would give other shares.", "zero_of_the_shifts": "The blank only adds HfO₂ to HfO₂, which should shift nothing, yet its vacuum step lies 0.26 ± 0.05 V from that of the stack with no layer, for an unknown cause. So the zero of these shifts is unsure by about that much, and those from the blank were mostly more negative than the measured ones. This layer's mean shift is negative from the blank and positive from the stack with no layer, so the calculation doesn't show which way it moves a threshold.", "threshold_shift_of_all_cells_V": {"mean": -0.062, "standard_error": 0.065, "cells": 127, "mean_from_the_stack_with_no_layer": 0.209}, "r2SCAN": {"vacuum_step_hafnia_less_silica_eV": -2.31, "slab_gap_eV": 4.101, "highest_filled_state_shares": {"Si": 0.01, "O": 0.94, "Hf": 0.04, "Sc": 0.02}, "lowest_empty_state_shares": {"Si": 0.0, "O": 0.4, "Hf": 0.6, "Sc": 0.01}, "threshold_shift_V": 0.393, "largest_force_left_eV_per_angstrom": 0.099, "dopants": {"Sc": {"effective_coordination_number": 4.79, "oxygen_bond_angstrom": 2.078, "share_of_its_oxygens_on_Si": 0.48, "share_of_its_oxygens_on_Hf": 0.58}}, "Si_O_Si_bridges": 40, "oxygens_on_one_Si": 16, "O_O_bonds": 0}, "structure_from_the_learned_potentials": {"cell_angstrom": [10.5, 10.5, 28.0], "elements": "Si Si O O Si O Si O O O O O Si O O O Si O O O O Si O O Si O O O O O Si O O O O O O Si O O Si O O O Si O O O O O O Si O Si O O O Si O Si Si O Si Si Si Si Si O Si O Si O O O O Hf O Hf O O Hf O O Hf Hf Hf O Hf Hf O Hf O O O O O O O O Hf Hf O O O Hf Hf O Hf O O O O O Hf O O Hf Hf O O O Hf O O O O O Hf O O O Hf Hf O O O O Hf Hf Hf O O O O O Sc Sc Sc O Sc O O O Sc O O O Sc O Sc O O O Sc", "tags": "11101100101010010100111100111001100011101110011100100000011110100000011022212222111112112111122221212221221222112112221111211121112221221121212111111111111111111111", "positions_angstrom": [[0.482, 5.051, 11.275], [7.174, 5.29, 14.934], [9.643, 7.779, 9.628], [8.092, 8.083, 7.519], [0.196, 2.783, 8.891], [1.688, 7.911, 18.508], [3.524, 4.917, 7.544], [3.116, 3.634, 6.6], [5.768, 5.26, 9.654], [4.098, 6.416, 5.052], [7.862, 4.14, 10.717], [0.769, 2.7, 5.623], [1.178, 0.9, 10.837], [2.774, 8.664, 6.022], [2.64, 6.227, 7.185], [7.479, 1.836, 9.617], [5.498, 5.743, 5.685], [0.263, 4.12, 9.931], [1.29, 6.825, 5.097], [4.812, 10.078, 5.616], [2.972, 5.884, 13.504], [4.676, 4.264, 10.234], [9.846, 5.99, 11.96], [4.817, 9.808, 10.523], [6.309, 0.128, 5.811], [5.06, 5.32, 7.191], [0.681, 4.267, 12.742], [5.475, 3.019, 10.931], [3.516, 4.336, 9.086], [6.863, 2.955, 7.254], [2.055, 2.389, 6.579], [5.011, 1.547, 8.939], [1.781, 6.042, 11.076], [10.346, 6.828, 7.438], [1.585, 2.335, 8.138], [8.13, 5.674, 8.532], [0.63, 10.325, 11.895], [4.883, 8.829, 11.824], [7.495, 2.058, 12.352], [6.619, 6.899, 5.628], [1.085, 2.716, 13.083], [10.495, 1.444, 9.804], [8.394, 0.047, 14.519], [3.594, 10.123, 8.052], [2.75, 7.057, 5.791], [7.389, 6.778, 10.886], [3.956, 4.773, 11.617], [6.414, 8.783, 12.436], [6.418, 1.572, 5.051], [9.166, 7.465, 5.197], [0.595, 7.078, 15.331], [3.431, 10.082, 6.445], [10.021, 4.987, 5.686], [7.791, 7.989, 5.911], [2.642, 0.963, 6.081], [6.151, 4.342, 5.077], [6.517, 0.387, 7.396], [3.16, 6.184, 11.91], [2.613, 0.564, 10.148], [4.045, 0.303, 9.439], [7.111, 2.719, 10.964], [9.66, 3.036, 7.606], [7.331, 5.49, 9.965], [9.029, 7.041, 8.358], [10.364, 6.546, 5.827], [6.956, 3.012, 5.621], [6.589, 1.735, 8.281], [8.534, 3.008, 5.224], [9.867, 3.431, 6.032], [6.659, 5.274, 16.496], [4.168, 9.12, 14.729], [7.341, 9.453, 5.358], [5.902, 7.55, 22.942], [8.294, 9.299, 20.935], [3.095, 0.549, 22.89], [2.815, 2.213, 18.778], [5.573, 2.3, 21.132], [9.711, 0.546, 21.421], [5.902, 0.55, 22.943], [3.045, 9.301, 20.933], [7.534, 8.759, 14.076], [4.115, 7.405, 11.468], [1.454, 2.327, 17.107], [8.15, 2.46, 18.813], [0.32, 4.021, 17.398], [7.046, 9.299, 22.52], [7.887, 6.766, 14.632], [5.566, 0.656, 16.668], [4.46, 7.55, 21.416], [2.49, 2.625, 13.917], [2.943, 9.427, 18.911], [6.455, 1.985, 17.921], [6.349, 1.791, 15.26], [5.573, 5.799, 21.13], [3.044, 2.301, 20.934], [0.653, 0.546, 22.946], [3.044, 5.803, 20.934], [4.024, 2.049, 17.113], [8.343, 4.051, 22.895], [8.14, 5.748, 18.776], [1.798, 5.797, 22.521], [5.902, 4.051, 22.944], [0.323, 9.298, 21.133], [5.725, 8.753, 15.291], [7.047, 5.799, 22.521], [1.798, 2.297, 22.521], [4.209, 4.074, 19.11], [7.047, 2.299, 22.521], [0.652, 4.048, 22.949], [3.093, 4.049, 22.889], [6.967, 7.402, 18.552], [1.571, 5.778, 17.371], [8.294, 2.301, 20.936], [2.956, 5.76, 18.843], [6.814, 9.744, 17.55], [3.094, 7.55, 22.892], [9.71, 7.547, 21.421], [4.461, 4.051, 21.417], [1.605, 0.42, 18.662], [9.49, 4.071, 19.254], [4.258, 9.425, 17.435], [0.164, 7.424, 17.286], [0.322, 5.798, 21.134], [9.311, 8.587, 13.193], [9.459, 5.749, 17.241], [9.462, 7.489, 19.247], [0.322, 2.298, 21.136], [5.351, 7.79, 17.418], [1.704, 3.985, 18.983], [9.675, 9.212, 17.254], [0.654, 7.547, 22.946], [1.799, 9.296, 22.52], [9.71, 4.047, 21.422], [5.981, 4.874, 13.931], [8.343, 7.55, 22.895], [8.343, 0.548, 22.893], [6.933, 4.194, 18.872], [8.287, 9.195, 18.748], [4.462, 0.551, 21.418], [2.568, 6.01, 15.549], [5.572, 9.3, 21.13], [9.118, 0.562, 19.174], [8.294, 5.802, 20.936], [4.242, 7.565, 19.294], [0.776, 4.496, 15.411], [5.442, 3.83, 17.423], [0.075, 0.67, 17.283], [8.994, 7.699, 11.398], [8.436, 4.254, 14.642], [10.352, 10.32, 13.766], [1.568, 2.264, 11.622], [3.962, 0.151, 15.256], [4.116, 6.186, 17.206], [4.23, 4.066, 13.745], [3.299, 7.916, 15.331], [4.102, 0.636, 19.4], [3.752, 4.333, 15.588], [10.039, 5.559, 14.267], [9.382, 2.418, 17.202], [2.532, 1.538, 15.576], [4.021, 9.303, 13.125], [10.3, 1.939, 13.694], [0.971, 0.204, 15.504], [8.035, 2.104, 14.22]]}, "structure_after_r2SCAN": {"cell_angstrom": [10.5, 10.5, 28.0], "elements": "Si Si O O Si O Si O O O O O Si O O O Si O O O O Si O O Si O O O O O Si O O O O O O Si O O Si O O O Si O O O O O O Si O Si O O O Si O Si Si O Si Si Si Si Si O Si O Si O O O O Hf O Hf O O Hf O O Hf Hf Hf O Hf Hf O Hf O O O O O O O O Hf Hf O O O Hf Hf O Hf O O O O O Hf O O Hf Hf O O O Hf O O O O O Hf O O O Hf Hf O O O O Hf Hf Hf O O O O O Sc Sc Sc O Sc O O O Sc O O O Sc O Sc O O O Sc", "tags": "11101100101010010100111100111001100011101110011100100000011110100000011022212222111112112111122221212221221222112112221111211121112221221121212111111111111111111111", "positions_angstrom": [[0.461, 5.323, 11.113], [7.165, 5.699, 14.789], [9.588, 7.824, 9.623], [8.092, 8.083, 7.519], [0.216, 2.882, 8.879], [1.572, 8.384, 18.279], [3.524, 4.917, 7.544], [3.116, 3.634, 6.6], [5.768, 5.195, 9.575], [4.098, 6.416, 5.052], [7.852, 4.166, 10.716], [0.769, 2.7, 5.623], [1.291, 1.111, 10.844], [2.774, 8.664, 6.022], [2.64, 6.227, 7.185], [7.44, 1.827, 9.642], [5.498, 5.743, 5.685], [0.256, 4.303, 9.823], [1.29, 6.825, 5.097], [4.812, 10.078, 5.616], [2.958, 6.18, 13.34], [4.651, 4.274, 10.214], [9.847, 6.298, 11.823], [4.945, 9.934, 10.355], [6.309, 0.128, 5.811], [5.06, 5.32, 7.191], [0.65, 4.545, 12.571], [5.44, 3.055, 10.977], [3.48, 4.347, 9.086], [6.863, 2.955, 7.254], [2.055, 2.389, 6.579], [4.991, 1.667, 8.851], [1.805, 6.254, 10.901], [10.346, 6.828, 7.438], [1.585, 2.335, 8.138], [8.13, 5.674, 8.532], [0.809, 10.567, 11.953], [4.974, 8.978, 11.653], [7.524, 2.118, 12.338], [6.619, 6.899, 5.628], [1.114, 3.037, 12.96], [10.528, 1.608, 9.884], [8.391, 0.394, 14.516], [3.594, 10.123, 8.052], [2.75, 7.057, 5.791], [7.277, 6.787, 10.837], [3.96, 4.937, 11.55], [6.513, 8.945, 12.255], [6.418, 1.572, 5.051], [9.166, 7.465, 5.197], [0.504, 7.55, 15.08], [3.431, 10.082, 6.445], [10.021, 4.987, 5.686], [7.791, 7.989, 5.911], [2.642, 0.963, 6.081], [6.151, 4.342, 5.077], [6.517, 0.387, 7.396], [3.179, 6.38, 11.739], [2.69, 0.716, 10.137], [4.068, 0.407, 9.364], [7.084, 2.754, 10.958], [9.66, 3.036, 7.606], [7.303, 5.487, 9.932], [9.029, 7.041, 8.358], [10.364, 6.546, 5.827], [6.956, 3.012, 5.621], [6.589, 1.735, 8.281], [8.534, 3.008, 5.224], [9.867, 3.431, 6.032], [6.642, 5.754, 16.348], [4.131, 9.506, 14.494], [7.341, 9.453, 5.358], [5.743, 8.068, 22.69], [8.135, 9.817, 20.682], [2.935, 1.067, 22.637], [2.66, 2.709, 18.534], [5.414, 2.818, 20.879], [9.552, 1.064, 21.168], [5.742, 1.068, 22.69], [2.886, 9.818, 20.68], [7.525, 9.144, 13.969], [4.186, 7.567, 11.322], [1.3, 2.771, 16.866], [8.006, 2.973, 18.564], [0.207, 4.498, 17.134], [6.887, 9.817, 22.267], [7.906, 7.156, 14.465], [5.44, 1.158, 16.47], [4.301, 8.068, 21.163], [2.478, 3.051, 13.862], [2.799, 9.928, 18.66], [6.3, 2.518, 17.694], [6.26, 2.266, 15.059], [5.414, 6.317, 20.878], [2.885, 2.818, 20.681], [0.493, 1.064, 22.693], [2.885, 6.321, 20.681], [3.866, 2.479, 16.87], [8.183, 4.568, 22.642], [8.004, 6.235, 18.491], [1.638, 6.314, 22.268], [5.742, 4.568, 22.692], [0.163, 9.816, 20.88], [5.651, 9.077, 15.111], [6.888, 6.317, 22.268], [1.638, 2.815, 22.268], [4.06, 4.577, 18.865], [6.887, 2.816, 22.268], [0.493, 4.565, 22.696], [2.934, 4.567, 22.636], [6.856, 7.911, 18.32], [1.456, 6.268, 17.128], [8.135, 2.818, 20.684], [2.82, 6.289, 18.594], [6.651, 10.248, 17.371], [2.935, 8.068, 22.639], [9.551, 8.065, 21.168], [4.302, 4.568, 21.164], [1.457, 0.912, 18.466], [9.353, 4.569, 18.996], [4.094, 9.934, 17.161], [0.058, 7.903, 17.017], [0.163, 6.315, 20.881], [9.233, 8.97, 13.005], [9.368, 6.237, 16.988], [9.33, 7.972, 19.009], [0.162, 2.816, 20.883], [5.237, 8.322, 17.21], [1.565, 4.481, 18.722], [9.526, 9.675, 17.031], [0.495, 8.065, 22.693], [1.64, 9.814, 22.267], [9.551, 4.565, 21.169], [5.966, 5.29, 13.801], [8.184, 8.068, 22.642], [8.184, 1.066, 22.64], [6.796, 4.692, 18.687], [8.159, 9.673, 18.515], [4.302, 1.069, 21.165], [2.508, 6.452, 15.326], [5.413, 9.818, 20.877], [8.988, 1.066, 18.926], [8.135, 6.319, 20.683], [4.114, 8.106, 19.062], [0.745, 4.965, 15.19], [5.29, 4.351, 17.196], [-0.084, 1.137, 17.094], [8.739, 7.93, 11.305], [8.412, 4.645, 14.506], [10.352, 10.598, 13.689], [1.697, 2.509, 11.562], [3.948, 0.565, 14.942], [4.011, 6.721, 16.995], [4.256, 4.381, 13.683], [3.166, 8.367, 15.069], [3.97, 1.138, 19.147], [3.774, 4.809, 15.501], [9.983, 5.972, 14.025], [9.222, 2.902, 16.93], [2.424, 1.84, 15.417], [4.113, 9.582, 12.886], [10.359, 2.237, 13.604], [0.926, 0.485, 15.439], [8.05, 2.447, 14.18]]}, "run_times": ["melt and quench of 2 cells with the learned potential PET-MAD, 64 runs (164 atoms): 3,988 to 5,623 s each on 4 vCPUs (AMD EPYC).", "r²SCAN relaxation, 127 runs (164 atoms): 100 to 1,087 s each on 16 vCPUs (AMD EPYC, Intel Xeon).", "HSE06 single point, 4 runs (164 atoms): 388 to 533 s each on 16 vCPUs (AMD EPYC)."]}